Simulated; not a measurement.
{"formula": "Sc2Ga8Al", "space_group": "P4/mmm", "property": "optical response and colour of a metal", "method": {"name": "r²SCAN", "program": "dft", "known_error": "In our tests on 21 metals, its reflectance near 633 nm missed the measured one by 4 percentage points in the median, but by 19 to 28 in copper, TiN and AuAl₂, and in an earlier test by 38 in VN."}, "notes": ["The spectrum is that of independent particles, without local fields or spin–orbit coupling. The free electrons' damping isn't calculated, but taken as 0.1 eV. The transitions between bands are smeared by 0.1 eV, and their lifetimes, which would smooth peaks and dips, are left out.", "A reflectance is a flat surface's at normal incidence, and the colour is that of its mirror reflection in daylight. They and ε are means over polarisations. The film is free-standing and has that mean ε, and the sunlight is AM1.5G. The sphere is far smaller than the wavelength, and a value for a range is a mean over photon energy.", "The lowest plasmon is taken as the first energy at which ε₁ rises through zero with an ε₂ under 2, or under 5 if that zero is sharp. The strongest peak of energy loss can lie far higher. Over 8 eV ε₁ often grazes zero, so the plasmon can be many eV wide, and another zero could have counted. Its energy hasn't been tested against measurement."], "structure": {"cell": {"a": 4.02, "c": 11.955}, "sites": [["Sc", "2g", 0, 0, 0.3303], ["Ga", "2e", 0, 0.5, 0.5], ["Ga", "2h", 0.5, 0.5, 0.3239], ["Ga", "4i", 0, 0.5, 0.1473], ["Al", "1a", 0, 0, 0]], "relaxed_in": "r²SCAN", "starting_structure": "a calculated one from the Alexandria database"}, "values": {"unscreened_plasma_energy_of_free_electrons_eV": 5.68, "least_unscreened_plasma_energy_over_polarisations_eV": 5.11, "polarisation_of_plasmon_and_onset": "across c", "lowest_plasmon_eV": 14.45, "interband_onset_eV": null, "reflectance_percent": {"450 nm": 71, "550 nm": 72, "633 nm": 72, "650 nm": 72}, "permittivity_at_633_nm": {"ε1": -16, "ε2": 37}, "interband_ε2": {"0.5 eV": 92, "0.75 eV": 72, "1 eV": 64, "1.25 eV": 54, "1.5 eV": 45, "2 eV": 36, "3 eV": 15, "5 eV": 7.3}, "plasmonic_quality_−ε1/ε2_at_633_nm": 0.44, "colour_CIELAB": {"L*": 88, "a*": -1, "b*": 1, "C*": 1}, "sunlight_absorbed_by_an_opaque_piece_percent": 27, "daylight_through_a_10_nm_film_percent": 11, "width_of_hyperbolic_range_eV": 0.0, "absorption_of_a_small_sphere_in_water_um2_per_um3": {"400 to 700 nm": 8.9, "700 to 1350 nm": 2.7}, "mean_interband_ε2_from_800_to_2500_nm": 63}, "ground_state": {"method": "r²SCAN", "program": "dft", "energy_above_hull_meV_per_atom": 62, "magnetic_order": "none"}, "notes_on_the_results": {"notes": ["The free electrons' plasma energy is 5.68 eV (5.9 across c and 5.1 along c). The plasmon is given for light polarised across c, where the crystal conducts best. With the transitions between bands, the lowest plasmon lies at 14.45 eV, where that polarisation's ε₁ rises through zero and ε₂, with the free electrons' part, is 0.11.", "For light polarised across c, the ε₂ of the transitions between bands is already over 1 at 0.3 eV, the lowest energy that is looked at, so no onset is given. A clear window, in which it stays under 1 just above the plasmon, is looked for only where the plasmon lies under 5 eV.", "At 633 nm, depending on the polarisation, it reflects 70% across c and 76% along c, a contrast of 7 points by the unrounded values.", "The absorption of a small sphere of it in water has no strong, clear peak between 0.5 and 5 eV, but rises to 57 μm² per μm³ by 5 eV. The sphere's plasmon needs ε₁ near −3.5 and a small ε₂."]}, "run_times": {"this_property": ["r²SCAN single point with independent-particle optics (11 atoms, 324 k-points, 162-point k-mesh for the optics, 135 bands, k·p interpolation between the k-points): 2.0 min on 4 vCPUs (AMD EPYC)."]}}